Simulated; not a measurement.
{"material": "amorphous Si₀.₇B₀.₃O₁.₈₅ on GaN", "family": "amorphous insulators on GaN and silicon carbide", "design": {"channel": "GaN", "host": "Si", "guest": "B", "share": 0.3, "nitrogen": 0}, "what": "one periodic stack of amorphous Si₀.₇B₀.₃O₁.₈₅ and GaN(0001), with two interfaces", "formula": "Ga120B14H18N120O94Si32", "method": "Quenched from the melt with the learned potential PET-MAD, and partly relaxed in r²SCAN with the channel's inner planes held. The barriers use this stack's line-up, HSE06 edges for the channel, and dielectric-dependent PBE0 edges for the vibrating glass. The channel is two mirrored halves, whose backs are capped with hydrogen and face each other across a gap.", "check_against_measurements": {"summary": "Barriers for holes were compared with 18 photoemission values from three groups, mostly of simple oxides on GaN. A change of insulator within one group's values was 0.63 eV off, against 1.03 eV for predicting no change, but among the metal oxides alone it was hardly better than predicting no change. Barriers for electrons failed the same check (1.6 eV off, no better than no change), and oxynitrides, the interface's own dipole and the other properties are unchecked.", "properties": {"barrier for holes": {"bar": "missed, with an error in a change of 0.63 eV, where 0.5 was allowed and predicting no change gives 1.03", "least_change_taken_as_resolved": "0.65 eV"}}, "failed": {"barrier for electrons": "an error in a change of 1.63 eV, against a bar of 0.50 and 1.60 for predicting no change"}}, "known_limit": "Against 12 measured cases on GaN and SiC, ten of this method's conduction edges were within about 0.8 eV, as often high as low. MgO's was about 3 eV too low, and that of an oxide of Al and Ti 1.5 eV too high. So a change in the barrier for electrons between insulators was no better than predicting none.", "caveats": ["By our own rule, a cell is partly crystallised if its cations' strongest Bragg peak is over half a perfect crystal's. Glassy ones have 0.15 to 0.4 of it, and some lie between.", "The hybrid's gaps of these glasses can miss those of real films by about 2 eV either way. Silica's is 9.9 eV against a measured 8.9 (Afanas'ev and Stesmans, 2000), and MgO's barriers on GaN are 2.3 eV for holes and 0.1 for electrons, against a measured 1.2 and 2.8 (Supardan and colleagues, 2019)."], "against_photoemission": "This very pair wasn't compared. In the check's SiO₂ on GaN, the barrier for holes is within 0.1 eV of the median of 2 series of measurements (whose values span 1.2 eV). This design may miss by another amount.", "quench_ps": 13.8, "partly_crystallised": false, "strongest_bragg_peak_of_the_cations": 0.17, "barriers_ev": {"electrons": 4.65, "holes": 2.471}, "r2scan_gap_at_one_k_point_ev": 1.746, "largest_force_left_ev_angstrom": 0.172, "structure_from_learned_potential": {"lattice_angstrom": [[9.567, 5.524, 0.0], [-9.567, 5.524, 0.0], [0.0, 0.0, 47.418]], "sites_fractional": [["Ga", 0.0036, 0.5097, 0.5896], ["Ga", 0.168, 0.8315, 0.5847], ["Ga", 0.994, 0.9967, 0.5923], ["Ga", 0.1414, 0.3187, 0.5929], ["Ga", 0.3334, 0.6634, 0.5928], ["Ga", 0.3264, 0.1615, 0.5936], ["Ga", 0.4888, 0.4888, 0.59], ["Ga", 0.6664, 0.8407, 0.5902], ["Ga", 0.5074, 0.003, 0.5946], ["Ga", 0.6668, 0.3384, 0.5929], ["Ga", 0.8282, 0.6651, 0.5901], ["Ga", 0.8471, 0.17, 0.5931], ["N", 0.1752, 0.6702, 0.5762], ["N", 0.3352, 0.0013, 0.5789], ["N", 0.1611, 0.1623, 0.5789], ["N", 0.3222, 0.4895, 0.5794], ["N", 0.4939, 0.8325, 0.5781], ["N", 0.4941, 0.3263, 0.5789], ["N", 0.6577, 0.6639, 0.58], ["N", 0.8356, 0.001, 0.5763], ["N", 0.6751, 0.1723, 0.5808], ["N", 0.832, 0.5023, 0.5772], ["N", 0.9989, 0.8296, 0.5774], ["N", 0.9977, 0.3448, 0.5757], ["Ga", 0.168, 0.6656, 0.5356], ["Ga", 0.3358, 0.0021, 0.537], ["Ga", 0.1658, 0.1663, 0.5377], ["Ga", 0.3305, 0.4983, 0.5375], ["Ga", 0.4982, 0.8336, 0.5373], ["Ga", 0.4993, 0.3317, 0.5371], ["Ga", 0.6654, 0.6669, 0.537], ["Ga", 0.8343, 0.0012, 0.5364], ["Ga", 0.6691, 0.1677, 0.5384], ["Ga", 0.8333, 0.4995, 0.5366], ["Ga", 0.9991, 0.8336, 0.536], ["Ga", 0.9997, 0.3342, 0.5361], ["N", 0.0, 0.5, 0.5234], ["N", 0.1667, 0.8333, 0.5234], ["N", 0.0, 0.0, 0.5234], ["N", 0.1667, 0.3333, 0.5234], ["N", 0.3333, 0.6667, 0.5234], ["N", 0.3333, 0.1667, 0.5234], ["N", 0.5, 0.5, 0.5234], ["N", 0.6667, 0.8333, 0.5234], ["N", 0.5, 0.0, 0.5234], ["N", 0.6667, 0.3333, 0.5234], ["N", 0.8333, 0.6667, 0.5234], ["N", 0.8333, 0.1667, 0.5234], ["Ga", 0.0, 0.5, 0.4822], ["Ga", 0.1667, 0.8333, 0.4822], ["Ga", 0.0, 0.0, 0.4822], ["Ga", 0.1667, 0.3333, 0.4822], ["Ga", 0.3333, 0.6667, 0.4822], ["Ga", 0.3333, 0.1667, 0.4822], ["Ga", 0.5, 0.5, 0.4822], ["Ga", 0.6667, 0.8333, 0.4822], ["Ga", 0.5, 0.0, 0.4822], ["Ga", 0.6667, 0.3333, 0.4822], ["Ga", 0.8333, 0.6667, 0.4822], ["Ga", 0.8333, 0.1667, 0.4822], ["N", 0.1667, 0.6667, 0.4687], ["N", 0.3333, 1.0, 0.4687], ["N", 0.1667, 0.1667, 0.4687], ["N", 0.3333, 0.5, 0.4687], ["N", 0.5, 0.8333, 0.4687], ["N", 0.5, 0.3333, 0.4687], ["N", 0.6667, 0.6667, 0.4687], ["N", 0.8333, 1.0, 0.4687], ["N", 0.6667, 0.1667, 0.4687], ["N", 0.8333, 0.5, 0.4687], ["N", 0.0, 0.8333, 0.4687], ["N", 1.0, 0.3333, 0.4687], ["Ga", 0.1667, 0.6667, 0.4274], ["Ga", 0.3333, 1.0, 0.4274], ["Ga", 0.1667, 0.1667, 0.4274], ["Ga", 0.3333, 0.5, 0.4274], ["Ga", 0.5, 0.8333, 0.4274], ["Ga", 0.5, 0.3333, 0.4274], ["Ga", 0.6667, 0.6667, 0.4274], ["Ga", 0.8333, 1.0, 0.4274], ["Ga", 0.6667, 0.1667, 0.4274], ["Ga", 0.8333, 0.5, 0.4274], ["Ga", 0.0, 0.8333, 0.4274], ["Ga", 1.0, 0.3333, 0.4274], ["N", 0.0, 0.5, 0.4139], ["N", 0.1667, 0.8333, 0.4139], ["N", 0.0, 0.0, 0.4139], ["N", 0.1667, 0.3333, 0.4139], ["N", 0.3333, 0.6667, 0.4139], ["N", 0.3333, 0.1667, 0.4139], ["N", 0.5, 0.5, 0.4139], ["N", 0.6667, 0.8333, 0.4139], ["N", 0.5, 0.0, 0.4139], ["N", 0.6667, 0.3333, 0.4139], ["N", 0.8333, 0.6667, 0.4139], ["N", 0.8333, 0.1667, 0.4139], ["Ga", 0.0, 0.5, 0.3726], ["Ga", 0.1667, 0.8333, 0.3726], ["Ga", 0.0, 0.0, 0.3726], ["Ga", 0.1667, 0.3333, 0.3726], ["Ga", 0.3333, 0.6667, 0.3726], ["Ga", 0.3333, 0.1667, 0.3726], ["Ga", 0.5, 0.5, 0.3726], ["Ga", 0.6667, 0.8333, 0.3726], ["Ga", 0.5, 0.0, 0.3726], ["Ga", 0.6667, 0.3333, 0.3726], ["Ga", 0.8333, 0.6667, 0.3726], ["Ga", 0.8333, 0.1667, 0.3726], ["N", 0.1667, 0.6667, 0.3591], ["N", 0.3333, 1.0, 0.3591], ["N", 0.1667, 0.1667, 0.3591], ["N", 0.3333, 0.5, 0.3591], ["N", 0.5, 0.8333, 0.3591], ["N", 0.5, 0.3333, 0.3591], ["N", 0.6667, 0.6667, 0.3591], ["N", 0.8333, 1.0, 0.3591], ["N", 0.6667, 0.1667, 0.3591], ["N", 0.8333, 0.5, 0.3591], ["N", 0.0, 0.8333, 0.3591], ["N", 1.0, 0.3333, 0.3591], ["H", 0.3333, 1.0, 0.3376], ["H", 0.1667, 0.1667, 0.3376], ["H", 0.3333, 0.5, 0.3376], ["H", 0.5, 0.8333, 0.3376], ["H", 0.6667, 0.6667, 0.3376], ["H", 0.6667, 0.1667, 0.3376], ["H", 0.8333, 0.5, 0.3376], ["H", 0.0, 0.8333, 0.3376], ["H", 1.0, 0.3333, 0.3376], ["Ga", 0.9968, 0.4918, 0.9991], ["Ga", 0.1714, 0.8352, 0.002], ["Ga", 0.0031, 0.9908, 0.9975], ["Ga", 0.1632, 0.327, 0.9987], ["Ga", 0.3475, 0.6688, 1.0], ["Ga", 0.3427, 0.1745, 0.9976], ["Ga", 0.505, 0.4989, 0.9995], ["Ga", 0.6577, 0.825, 0.0016], ["Ga", 0.494, 0.9967, 0.0011], ["Ga", 0.6697, 0.329, 0.0034], ["Ga", 0.8437, 0.664, 0.0014], ["Ga", 0.8296, 0.1573, 0.0008], ["N", 0.1711, 0.6623, 0.0106], ["N", 0.3326, 0.0056, 0.0139], ["N", 0.1682, 0.1632, 0.0112], ["N", 0.3352, 0.4964, 0.0118], ["N", 0.4989, 0.8357, 0.0161], ["N", 0.5054, 0.337, 0.0143], ["N", 0.6728, 0.6634, 0.0127], ["N", 0.8332, 0.9901, 0.0116], ["N", 0.6624, 0.1567, 0.0149], ["N", 0.8388, 0.4971, 0.0151], ["N", 0.0056, 0.8324, 0.0153], ["N", 0.9985, 0.3277, 0.0137], ["Ga", 0.1669, 0.6656, 0.0541], ["Ga", 0.3337, 0.0019, 0.0549], ["Ga", 0.1671, 0.1657, 0.0534], ["Ga", 0.3334, 0.4991, 0.0542], ["Ga", 0.4998, 0.8341, 0.0561], ["Ga", 0.5001, 0.3336, 0.055], ["Ga", 0.6676, 0.6657, 0.0546], ["Ga", 0.8341, 0.9987, 0.0541], ["Ga", 0.666, 0.1647, 0.0554], ["Ga", 0.8346, 0.4999, 0.0555], ["Ga", 0.0008, 0.834, 0.0555], ["Ga", 0.9999, 0.3328, 0.0546], ["N", 0.0, 0.5, 0.0683], ["N", 0.1667, 0.8333, 0.0683], ["N", 0.0, 0.0, 0.0683], ["N", 0.1667, 0.3333, 0.0683], ["N", 0.3333, 0.6667, 0.0683], ["N", 0.3333, 0.1667, 0.0683], ["N", 0.5, 0.5, 0.0683], ["N", 0.6667, 0.8333, 0.0683], ["N", 0.5, 0.0, 0.0683], ["N", 0.6667, 0.3333, 0.0683], ["N", 0.8333, 0.6667, 0.0683], ["N", 0.8333, 0.1667, 0.0683], ["Ga", 0.0, 0.5, 0.1095], ["Ga", 0.1667, 0.8333, 0.1095], ["Ga", 0.0, 0.0, 0.1095], ["Ga", 0.1667, 0.3333, 0.1095], ["Ga", 0.3333, 0.6667, 0.1095], ["Ga", 0.3333, 0.1667, 0.1095], ["Ga", 0.5, 0.5, 0.1095], ["Ga", 0.6667, 0.8333, 0.1095], ["Ga", 0.5, 0.0, 0.1095], ["Ga", 0.6667, 0.3333, 0.1095], ["Ga", 0.8333, 0.6667, 0.1095], ["Ga", 0.8333, 0.1667, 0.1095], ["N", 0.1667, 0.6667, 0.123], ["N", 0.3333, 1.0, 0.123], ["N", 0.1667, 0.1667, 0.123], ["N", 0.3333, 0.5, 0.123], ["N", 0.5, 0.8333, 0.123], ["N", 0.5, 0.3333, 0.123], ["N", 0.6667, 0.6667, 0.123], ["N", 0.8333, 1.0, 0.123], ["N", 0.6667, 0.1667, 0.123], ["N", 0.8333, 0.5, 0.123], ["N", 0.0, 0.8333, 0.123], ["N", 1.0, 0.3333, 0.123], ["Ga", 0.1667, 0.6667, 0.1643], ["Ga", 0.3333, 1.0, 0.1643], ["Ga", 0.1667, 0.1667, 0.1643], ["Ga", 0.3333, 0.5, 0.1643], ["Ga", 0.5, 0.8333, 0.1643], ["Ga", 0.5, 0.3333, 0.1643], ["Ga", 0.6667, 0.6667, 0.1643], ["Ga", 0.8333, 1.0, 0.1643], ["Ga", 0.6667, 0.1667, 0.1643], ["Ga", 0.8333, 0.5, 0.1643], ["Ga", 0.0, 0.8333, 0.1643], ["Ga", 1.0, 0.3333, 0.1643], ["N", 0.0, 0.5, 0.1778], ["N", 0.1667, 0.8333, 0.1778], ["N", 0.0, 0.0, 0.1778], ["N", 0.1667, 0.3333, 0.1778], ["N", 0.3333, 0.6667, 0.1778], ["N", 0.3333, 0.1667, 0.1778], ["N", 0.5, 0.5, 0.1778], ["N", 0.6667, 0.8333, 0.1778], ["N", 0.5, 0.0, 0.1778], ["N", 0.6667, 0.3333, 0.1778], ["N", 0.8333, 0.6667, 0.1778], ["N", 0.8333, 0.1667, 0.1778], ["Ga", 0.0, 0.5, 0.2191], ["Ga", 0.1667, 0.8333, 0.2191], ["Ga", 0.0, 0.0, 0.2191], ["Ga", 0.1667, 0.3333, 0.2191], ["Ga", 0.3333, 0.6667, 0.2191], ["Ga", 0.3333, 0.1667, 0.2191], ["Ga", 0.5, 0.5, 0.2191], ["Ga", 0.6667, 0.8333, 0.2191], ["Ga", 0.5, 0.0, 0.2191], ["Ga", 0.6667, 0.3333, 0.2191], ["Ga", 0.8333, 0.6667, 0.2191], ["Ga", 0.8333, 0.1667, 0.2191], ["N", 0.1667, 0.6667, 0.2326], ["N", 0.3333, 1.0, 0.2326], ["N", 0.1667, 0.1667, 0.2326], ["N", 0.3333, 0.5, 0.2326], ["N", 0.5, 0.8333, 0.2326], ["N", 0.5, 0.3333, 0.2326], ["N", 0.6667, 0.6667, 0.2326], ["N", 0.8333, 1.0, 0.2326], ["N", 0.6667, 0.1667, 0.2326], ["N", 0.8333, 0.5, 0.2326], ["N", 0.0, 0.8333, 0.2326], ["N", 1.0, 0.3333, 0.2326], ["H", 0.3333, 1.0, 0.2541], ["H", 0.1667, 0.1667, 0.2541], ["H", 0.3333, 0.5, 0.2541], ["H", 0.5, 0.8333, 0.2541], ["H", 0.6667, 0.6667, 0.2541], ["H", 0.6667, 0.1667, 0.2541], ["H", 0.8333, 0.5, 0.2541], ["H", 0.0, 0.8333, 0.2541], ["H", 1.0, 0.3333, 0.2541], ["O", 0.7096, 0.1469, 0.7131], ["Si", 0.798, 0.4417, 0.7279], ["Si", 0.7701, 0.8126, 0.8985], ["Si", 0.3856, 0.9156, 0.8482], ["O", 0.4154, 0.5444, 0.7768], ["O", 0.1492, 0.3252, 0.9602], ["O", 0.5399, 0.185, 0.7922], ["O", 0.6694, 0.8328, 0.8774], ["Si", 0.3509, 0.4334, 0.8513], ["Si", 0.2762, 0.2541, 0.653], ["O", 0.9913, 0.217, 0.6204], ["O", 0.0834, 0.4002, 0.9091], ["O", 0.9614, 0.2583, 0.8066], ["O", 0.6701, 0.4325, 0.6261], ["O", 0.806, 0.6963, 0.8865], ["B", 0.633, 0.2026, 0.7015], ["O", 0.3678, 0.9756, 0.7681], ["O", 0.87, 0.6044, 0.7182], ["O", 0.5273, 0.7298, 0.9713], ["O", 0.1642, 0.125, 0.7179], ["O", 0.3418, 0.2656, 0.6841], ["O", 0.8097, 0.152, 0.9625], ["O", 0.2978, 0.9038, 0.6636], ["O", 0.6858, 0.6549, 0.6956], ["Si", 0.9469, 0.1463, 0.783], ["O", 0.3617, 0.8641, 0.8155], ["Si", 0.1121, 0.4247, 0.9424], ["O", 0.0156, 0.1829, 0.8753], ["O", 0.0108, 0.9419, 0.9606], ["B", 0.315, 0.8695, 0.9494], ["O", 0.7131, 0.6582, 0.7503], ["O", 0.6235, 0.4007, 0.9233], ["B", 0.6618, 0.7229, 0.6745], ["O", 0.0271, 0.9599, 0.8583], ["Si", 0.1722, 0.0691, 0.7827], ["O", 0.669, 0.3378, 0.7075], ["B", 0.3288, 0.2282, 0.8918], ["O", 0.3188, 0.8003, 0.9254], ["O", 0.9798, 0.5045, 0.8121], ["O", 0.91, 0.6679, 0.966], ["O", 0.1833, 0.8468, 0.96], ["O", 0.8555, 0.6414, 0.7923], ["O", 0.9128, 0.3922, 0.7282], ["O", 0.6397, 0.0409, 0.7985], ["O", 0.8356, 0.6708, 0.6314], ["O", 0.9715, 0.2217, 0.6982], ["Si", 0.8005, 0.7038, 0.7209], ["Si", 0.0646, 0.3457, 0.8757], ["O", 0.8473, 0.4972, 0.6614], ["O", 0.0421, 0.5901, 0.6247], ["O", 0.78, 0.2818, 0.9174], ["Si", 0.0169, 0.8079, 0.9489], ["O", 0.1588, 0.881, 0.7097], ["O", 0.9473, 0.3598, 0.8577], ["O", 0.5917, 0.8166, 0.7676], ["O", 0.3537, 0.4118, 0.6364], ["B", 0.7811, 0.5259, 0.641], ["O", 0.5035, 0.0655, 0.6298], ["B", 0.4541, 0.4828, 0.7966], ["O", 0.1671, 0.9944, 0.8125], ["O", 0.3633, 0.4145, 0.8178], ["O", 0.5069, 0.077, 0.854], ["O", 0.3387, 0.6428, 0.6312], ["Si", 0.0099, 0.5321, 0.6567], ["Si", 0.7156, 0.5532, 0.7744], ["O", 0.1175, 0.2092, 0.6605], ["Si", 0.7263, 0.3795, 0.9019], ["Si", 0.5434, 0.7588, 0.8547], ["B", 0.941, 0.811, 0.641], ["B", 0.6411, 0.1632, 0.8034], ["B", 0.3266, 0.6837, 0.9304], ["O", 0.2954, 0.1542, 0.6314], ["O", 0.0212, 0.395, 0.6592], ["O", 0.4195, 0.1646, 0.8907], ["B", 0.262, 0.2535, 0.7077], ["O", 0.7087, 0.3289, 0.9669], ["O", 0.9738, 0.4244, 0.9582], ["O", 0.8358, 0.985, 0.7923], ["O", 0.2422, 0.9069, 0.8588], ["O", 0.4268, 0.6561, 0.9205], ["B", 0.5198, 0.1808, 0.8725], ["O", 0.8134, 0.122, 0.6578], ["O", 0.4789, 0.592, 0.8582], ["O", 0.4199, 0.6275, 0.7263], ["O", 0.2122, 0.4412, 0.8602], ["O", 0.3218, 0.5253, 0.6826], ["O", 0.728, 0.4294, 0.7587], ["B", 0.3455, 0.5084, 0.7106], ["Si", 0.0863, 0.9595, 0.7254], ["Si", 0.6957, 0.9603, 0.6555], ["O", 0.2905, 0.3754, 0.7215], ["O", 0.8697, 0.5303, 0.8987], ["O", 0.3274, 0.7204, 0.7668], ["Si", 0.4649, 0.0061, 0.6615], ["O", 0.4303, 0.9378, 0.9649], ["O", 0.6924, 0.7439, 0.929], ["Si", 0.6672, 0.911, 0.7954], ["O", 0.9078, 0.9586, 0.9052], ["O", 0.0131, 0.7384, 0.835], ["O", 0.6694, 0.9271, 0.6225], ["O", 0.3418, 0.2974, 0.865], ["Si", 0.9819, 0.2316, 0.6622], ["O", 0.1896, 0.1148, 0.8994], ["O", 0.1275, 0.7436, 0.786], ["O", 0.6081, 0.8105, 0.8231], ["O", 0.0964, 0.949, 0.7591], ["O", 0.1003, 0.1636, 0.7829], ["O", 0.5191, 0.1301, 0.6847], ["O", 0.3674, 0.335, 0.9141], ["Si", 0.8764, 0.2305, 0.7225], ["O", 0.5825, 0.4922, 0.7952], ["Si", 0.4731, 0.3486, 0.9379], ["O", 0.4332, 0.8116, 0.8624], ["Si", 0.1136, 0.9031, 0.8413], ["O", 0.6507, 0.3012, 0.8732], ["Si", 0.3908, 0.5636, 0.6518], ["O", 0.7414, 0.2717, 0.8184], ["O", 0.5465, 0.9221, 0.6693], ["O", 0.9437, 0.9169, 0.6273], ["Si", 0.042, 0.0581, 0.8851], ["Si", 0.9072, 0.3473, 0.8242], ["O", 0.5079, 0.5016, 0.9565], ["O", 0.5599, 0.6491, 0.6547], ["O", 0.2327, 0.5882, 0.9501], ["O", 0.8997, 0.1729, 0.7524], ["B", 0.4183, 0.1092, 0.7783], ["Si", 0.1505, 0.8139, 0.6791], ["O", 0.7447, 0.8633, 0.6722], ["Si", 0.4438, 0.6788, 0.7591], ["Si", 0.2955, 0.8257, 0.7841], ["B", 0.8939, 0.6631, 0.9001], ["O", 0.0269, 0.8219, 0.662], ["O", 0.4103, 0.2282, 0.9616], ["O", 0.0034, 0.7651, 0.9162], ["O", 0.9188, 0.8672, 0.7186], ["Si", 0.8071, 0.2866, 0.9505], ["O", 0.3369, 0.17, 0.7753], ["Si", 0.9938, 0.6538, 0.8061], ["Si", 0.5404, 0.6566, 0.9425], ["O", 0.1098, 0.6513, 0.6791]]}, "structure_after_r2scan": {"lattice_angstrom": [[9.567, 5.524, 0.0], [-9.567, 5.524, 0.0], [0.0, 0.0, 47.418]], "sites_fractional": [["Ga", 0.0048, 0.5104, 0.5901], ["Ga", 0.1688, 0.8358, 0.585], ["Ga", 0.9986, 0.0179, 0.5957], ["Ga", 0.1473, 0.3184, 0.5911], ["Ga", 0.3338, 0.6649, 0.5936], ["Ga", 0.3282, 0.1636, 0.594], ["Ga", 0.4935, 0.4937, 0.5892], ["Ga", 0.6692, 0.8453, 0.5911], ["Ga", 0.5086, 0.0065, 0.5947], ["Ga", 0.6709, 0.3409, 0.5932], ["Ga", 0.8339, 0.6716, 0.5908], ["Ga", 0.8483, 0.1651, 0.5922], ["N", 0.1757, 0.6725, 0.5771], ["N", 0.3381, 0.004, 0.579], ["N", 0.17, 0.1649, 0.5771], ["N", 0.3259, 0.4933, 0.5793], ["N", 0.4957, 0.8342, 0.579], ["N", 0.4981, 0.3295, 0.5793], ["N", 0.6614, 0.6678, 0.5805], ["N", 0.8347, 0.997, 0.5753], ["N", 0.677, 0.174, 0.5808], ["N", 0.8349, 0.5064, 0.5776], ["N", 0.0016, 0.8354, 0.578], ["N", 0.9993, 0.3465, 0.5761], ["Ga", 0.1681, 0.6662, 0.5362], ["Ga", 0.3358, 0.0026, 0.5372], ["Ga", 0.1662, 0.1652, 0.5372], ["Ga", 0.3308, 0.4987, 0.5375], ["Ga", 0.4988, 0.8339, 0.5378], ["Ga", 0.4993, 0.3314, 0.5374], ["Ga", 0.6666, 0.668, 0.5373], ["Ga", 0.8348, 0.0003, 0.5361], ["Ga", 0.6694, 0.168, 0.5386], ["Ga", 0.8337, 0.5004, 0.537], ["Ga", 0.9992, 0.8349, 0.537], ["Ga", 0.9996, 0.3345, 0.5363], ["N", 0.0, 0.5, 0.5234], ["N", 0.1667, 0.8333, 0.5234], ["N", 0.0, 0.0, 0.5234], ["N", 0.1667, 0.3333, 0.5234], ["N", 0.3333, 0.6667, 0.5234], ["N", 0.3333, 0.1667, 0.5234], ["N", 0.5, 0.5, 0.5234], ["N", 0.6667, 0.8333, 0.5234], ["N", 0.5, 0.0, 0.5234], ["N", 0.6667, 0.3333, 0.5234], ["N", 0.8333, 0.6667, 0.5234], ["N", 0.8333, 0.1667, 0.5234], ["Ga", 0.0, 0.5, 0.4822], ["Ga", 0.1667, 0.8333, 0.4822], ["Ga", 0.0, 0.0, 0.4822], ["Ga", 0.1667, 0.3333, 0.4822], ["Ga", 0.3333, 0.6667, 0.4822], ["Ga", 0.3333, 0.1667, 0.4822], ["Ga", 0.5, 0.5, 0.4822], ["Ga", 0.6667, 0.8333, 0.4822], ["Ga", 0.5, 0.0, 0.4822], ["Ga", 0.6667, 0.3333, 0.4822], ["Ga", 0.8333, 0.6667, 0.4822], ["Ga", 0.8333, 0.1667, 0.4822], ["N", 0.1667, 0.6667, 0.4687], ["N", 0.3333, 1.0, 0.4687], ["N", 0.1667, 0.1667, 0.4687], ["N", 0.3333, 0.5, 0.4687], ["N", 0.5, 0.8333, 0.4687], ["N", 0.5, 0.3333, 0.4687], ["N", 0.6667, 0.6667, 0.4687], ["N", 0.8333, 1.0, 0.4687], ["N", 0.6667, 0.1667, 0.4687], ["N", 0.8333, 0.5, 0.4687], ["N", 0.0, 0.8333, 0.4687], ["N", 1.0, 0.3333, 0.4687], ["Ga", 0.1667, 0.6667, 0.4274], ["Ga", 0.3333, 1.0, 0.4274], ["Ga", 0.1667, 0.1667, 0.4274], ["Ga", 0.3333, 0.5, 0.4274], ["Ga", 0.5, 0.8333, 0.4274], ["Ga", 0.5, 0.3333, 0.4274], ["Ga", 0.6667, 0.6667, 0.4274], ["Ga", 0.8333, 1.0, 0.4274], ["Ga", 0.6667, 0.1667, 0.4274], ["Ga", 0.8333, 0.5, 0.4274], ["Ga", 0.0, 0.8333, 0.4274], ["Ga", 1.0, 0.3333, 0.4274], ["N", 0.0, 0.5, 0.4139], ["N", 0.1667, 0.8333, 0.4139], ["N", 0.0, 0.0, 0.4139], ["N", 0.1667, 0.3333, 0.4139], ["N", 0.3333, 0.6667, 0.4139], ["N", 0.3333, 0.1667, 0.4139], ["N", 0.5, 0.5, 0.4139], ["N", 0.6667, 0.8333, 0.4139], ["N", 0.5, 0.0, 0.4139], ["N", 0.6667, 0.3333, 0.4139], ["N", 0.8333, 0.6667, 0.4139], ["N", 0.8333, 0.1667, 0.4139], ["Ga", 0.0, 0.5, 0.3726], ["Ga", 0.1667, 0.8333, 0.3726], ["Ga", 0.0, 0.0, 0.3726], ["Ga", 0.1667, 0.3333, 0.3726], ["Ga", 0.3333, 0.6667, 0.3726], ["Ga", 0.3333, 0.1667, 0.3726], ["Ga", 0.5, 0.5, 0.3726], ["Ga", 0.6667, 0.8333, 0.3726], ["Ga", 0.5, 0.0, 0.3726], ["Ga", 0.6667, 0.3333, 0.3726], ["Ga", 0.8333, 0.6667, 0.3726], ["Ga", 0.8333, 0.1667, 0.3726], ["N", 0.1667, 0.6667, 0.3591], ["N", 0.3333, 1.0, 0.3591], ["N", 0.1667, 0.1667, 0.3591], ["N", 0.3333, 0.5, 0.3591], ["N", 0.5, 0.8333, 0.3591], ["N", 0.5, 0.3333, 0.3591], ["N", 0.6667, 0.6667, 0.3591], ["N", 0.8333, 1.0, 0.3591], ["N", 0.6667, 0.1667, 0.3591], ["N", 0.8333, 0.5, 0.3591], ["N", 0.0, 0.8333, 0.3591], ["N", 1.0, 0.3333, 0.3591], ["H", 0.3333, 1.0, 0.3376], ["H", 0.1667, 0.1667, 0.3376], ["H", 0.3333, 0.5, 0.3376], ["H", 0.5, 0.8333, 0.3376], ["H", 0.6667, 0.6667, 0.3376], ["H", 0.6667, 0.1667, 0.3376], ["H", 0.8333, 0.5, 0.3376], ["H", 0.0, 0.8333, 0.3376], ["H", 1.0, 0.3333, 0.3376], ["Ga", 0.9949, 0.4936, 0.9991], ["Ga", 0.1694, 0.836, 0.0016], ["Ga", 0.0007, 0.9918, 0.9975], ["Ga", 0.1615, 0.3289, 0.9988], ["Ga", 0.3463, 0.67, 0.9998], ["Ga", 0.3398, 0.1745, 0.9979], ["Ga", 0.5022, 0.4989, 0.9999], ["Ga", 0.6544, 0.8258, 0.0015], ["Ga", 0.4924, 0.9981, 0.001], ["Ga", 0.6676, 0.3301, 0.0034], ["Ga", 0.8419, 0.6652, 0.0012], ["Ga", 0.8278, 0.1591, 0.0002], ["N", 0.1697, 0.6637, 0.0107], ["N", 0.3305, 0.006, 0.014], ["N", 0.1659, 0.1643, 0.0113], ["N", 0.3334, 0.4972, 0.0123], ["N", 0.4973, 0.8375, 0.0163], ["N", 0.5033, 0.3373, 0.0145], ["N", 0.6708, 0.6648, 0.0126], ["N", 0.8311, 0.9916, 0.0114], ["N", 0.6612, 0.1581, 0.0149], ["N", 0.837, 0.4984, 0.0151], ["N", 0.0042, 0.8333, 0.0153], ["N", 0.9964, 0.329, 0.0137], ["Ga", 0.1668, 0.6658, 0.0539], ["Ga", 0.3333, 0.0018, 0.0548], ["Ga", 0.1667, 0.1659, 0.0534], ["Ga", 0.3329, 0.4992, 0.0542], ["Ga", 0.4996, 0.8345, 0.0561], ["Ga", 0.4998, 0.3336, 0.0551], ["Ga", 0.6675, 0.6659, 0.0545], ["Ga", 0.8337, 0.999, 0.0539], ["Ga", 0.6657, 0.1647, 0.0553], ["Ga", 0.8345, 0.5002, 0.0554], ["Ga", 0.0007, 0.8341, 0.0553], ["Ga", 0.9996, 0.3329, 0.0545], ["N", 0.0, 0.5, 0.0683], ["N", 0.1667, 0.8333, 0.0683], ["N", 0.0, 0.0, 0.0683], ["N", 0.1667, 0.3333, 0.0683], ["N", 0.3333, 0.6667, 0.0683], ["N", 0.3333, 0.1667, 0.0683], ["N", 0.5, 0.5, 0.0683], ["N", 0.6667, 0.8333, 0.0683], ["N", 0.5, 0.0, 0.0683], ["N", 0.6667, 0.3333, 0.0683], ["N", 0.8333, 0.6667, 0.0683], ["N", 0.8333, 0.1667, 0.0683], ["Ga", 0.0, 0.5, 0.1095], ["Ga", 0.1667, 0.8333, 0.1095], ["Ga", 0.0, 0.0, 0.1095], ["Ga", 0.1667, 0.3333, 0.1095], ["Ga", 0.3333, 0.6667, 0.1095], ["Ga", 0.3333, 0.1667, 0.1095], ["Ga", 0.5, 0.5, 0.1095], ["Ga", 0.6667, 0.8333, 0.1095], ["Ga", 0.5, 0.0, 0.1095], ["Ga", 0.6667, 0.3333, 0.1095], ["Ga", 0.8333, 0.6667, 0.1095], ["Ga", 0.8333, 0.1667, 0.1095], ["N", 0.1667, 0.6667, 0.123], ["N", 0.3333, 1.0, 0.123], ["N", 0.1667, 0.1667, 0.123], ["N", 0.3333, 0.5, 0.123], ["N", 0.5, 0.8333, 0.123], ["N", 0.5, 0.3333, 0.123], ["N", 0.6667, 0.6667, 0.123], ["N", 0.8333, 1.0, 0.123], ["N", 0.6667, 0.1667, 0.123], ["N", 0.8333, 0.5, 0.123], ["N", 0.0, 0.8333, 0.123], ["N", 1.0, 0.3333, 0.123], ["Ga", 0.1667, 0.6667, 0.1643], ["Ga", 0.3333, 1.0, 0.1643], ["Ga", 0.1667, 0.1667, 0.1643], ["Ga", 0.3333, 0.5, 0.1643], ["Ga", 0.5, 0.8333, 0.1643], ["Ga", 0.5, 0.3333, 0.1643], ["Ga", 0.6667, 0.6667, 0.1643], ["Ga", 0.8333, 1.0, 0.1643], ["Ga", 0.6667, 0.1667, 0.1643], ["Ga", 0.8333, 0.5, 0.1643], ["Ga", 0.0, 0.8333, 0.1643], ["Ga", 1.0, 0.3333, 0.1643], ["N", 0.0, 0.5, 0.1778], ["N", 0.1667, 0.8333, 0.1778], ["N", 0.0, 0.0, 0.1778], ["N", 0.1667, 0.3333, 0.1778], ["N", 0.3333, 0.6667, 0.1778], ["N", 0.3333, 0.1667, 0.1778], ["N", 0.5, 0.5, 0.1778], ["N", 0.6667, 0.8333, 0.1778], ["N", 0.5, 0.0, 0.1778], ["N", 0.6667, 0.3333, 0.1778], ["N", 0.8333, 0.6667, 0.1778], ["N", 0.8333, 0.1667, 0.1778], ["Ga", 0.0, 0.5, 0.2191], ["Ga", 0.1667, 0.8333, 0.2191], ["Ga", 0.0, 0.0, 0.2191], ["Ga", 0.1667, 0.3333, 0.2191], ["Ga", 0.3333, 0.6667, 0.2191], ["Ga", 0.3333, 0.1667, 0.2191], ["Ga", 0.5, 0.5, 0.2191], ["Ga", 0.6667, 0.8333, 0.2191], ["Ga", 0.5, 0.0, 0.2191], ["Ga", 0.6667, 0.3333, 0.2191], ["Ga", 0.8333, 0.6667, 0.2191], ["Ga", 0.8333, 0.1667, 0.2191], ["N", 0.1667, 0.6667, 0.2326], ["N", 0.3333, 1.0, 0.2326], ["N", 0.1667, 0.1667, 0.2326], ["N", 0.3333, 0.5, 0.2326], ["N", 0.5, 0.8333, 0.2326], ["N", 0.5, 0.3333, 0.2326], ["N", 0.6667, 0.6667, 0.2326], ["N", 0.8333, 1.0, 0.2326], ["N", 0.6667, 0.1667, 0.2326], ["N", 0.8333, 0.5, 0.2326], ["N", 0.0, 0.8333, 0.2326], ["N", 1.0, 0.3333, 0.2326], ["H", 0.3333, 1.0, 0.2541], ["H", 0.1667, 0.1667, 0.2541], ["H", 0.3333, 0.5, 0.2541], ["H", 0.5, 0.8333, 0.2541], ["H", 0.6667, 0.6667, 0.2541], ["H", 0.6667, 0.1667, 0.2541], ["H", 0.8333, 0.5, 0.2541], ["H", 0.0, 0.8333, 0.2541], ["H", 1.0, 0.3333, 0.2541], ["O", 0.7038, 0.1526, 0.7158], ["Si", 0.7895, 0.4497, 0.7303], ["Si", 0.7557, 0.8157, 0.9003], ["Si", 0.3634, 0.9124, 0.8507], ["O", 0.3801, 0.552, 0.7822], ["O", 0.1445, 0.3302, 0.9605], ["O", 0.5237, 0.1914, 0.7949], ["O", 0.6477, 0.8321, 0.8807], ["Si", 0.3329, 0.4324, 0.8527], ["Si", 0.266, 0.2534, 0.6541], ["O", 0.0009, 0.185, 0.615], ["O", 0.0773, 0.407, 0.9097], ["O", 0.9518, 0.2658, 0.8114], ["O", 0.6787, 0.4241, 0.6278], ["O", 0.7942, 0.7035, 0.8872], ["B", 0.6319, 0.2107, 0.7029], ["O", 0.3468, 0.9817, 0.7719], ["O", 0.8683, 0.6113, 0.7198], ["O", 0.5166, 0.7283, 0.9718], ["O", 0.1703, 0.1293, 0.7191], ["O", 0.3408, 0.2648, 0.6841], ["O", 0.8044, 0.1548, 0.9621], ["O", 0.304, 0.9074, 0.6662], ["O", 0.6866, 0.6574, 0.6949], ["Si", 0.9273, 0.1465, 0.7889], ["O", 0.3392, 0.8583, 0.8182], ["Si", 0.106, 0.4288, 0.9428], ["O", 0.9964, 0.1858, 0.8769], ["O", 0.0039, 0.9417, 0.9607], ["B", 0.3123, 0.8734, 0.9493], ["O", 0.7108, 0.6746, 0.7497], ["O", 0.6139, 0.4037, 0.924], ["B", 0.6629, 0.7223, 0.6732], ["O", 0.0118, 0.9656, 0.8605], ["Si", 0.1544, 0.0702, 0.7849], ["O", 0.6662, 0.3451, 0.7089], ["B", 0.3101, 0.23, 0.894], ["O", 0.3156, 0.8035, 0.9254], ["O", 0.9497, 0.5038, 0.814], ["O", 0.909, 0.6689, 0.9658], ["O", 0.18, 0.8509, 0.9597], ["O", 0.8397, 0.6532, 0.7937], ["O", 0.9012, 0.3964, 0.7334], ["O", 0.6104, 0.0357, 0.8005], ["O", 0.8413, 0.6658, 0.6322], ["O", 0.9698, 0.2248, 0.708], ["Si", 0.8, 0.7124, 0.7206], ["Si", 0.0487, 0.3493, 0.8766], ["O", 0.8537, 0.5002, 0.6639], ["O", 0.0438, 0.5716, 0.6265], ["O", 0.7725, 0.2868, 0.9173], ["Si", 0.0128, 0.81, 0.9487], ["O", 0.1576, 0.882, 0.7116], ["O", 0.9285, 0.3669, 0.8606], ["O", 0.5787, 0.8147, 0.7717], ["O", 0.3404, 0.4099, 0.6381], ["B", 0.7872, 0.5226, 0.6423], ["O", 0.4972, 0.0657, 0.6299], ["B", 0.4351, 0.4904, 0.7983], ["O", 0.1484, 0.993, 0.8144], ["O", 0.3569, 0.4111, 0.8201], ["O", 0.4852, 0.0745, 0.8559], ["O", 0.342, 0.6468, 0.6319], ["Si", 0.0141, 0.5303, 0.6593], ["Si", 0.7033, 0.5688, 0.7746], ["O", 0.1093, 0.2104, 0.6647], ["Si", 0.7149, 0.3822, 0.9022], ["Si", 0.5204, 0.7571, 0.8583], ["B", 0.9454, 0.8073, 0.6419], ["B", 0.6191, 0.1609, 0.8061], ["B", 0.3195, 0.6852, 0.9307], ["O", 0.2778, 0.1536, 0.6312], ["O", 0.0218, 0.3916, 0.6649], ["O", 0.4001, 0.165, 0.8928], ["B", 0.2688, 0.2569, 0.7086], ["O", 0.7004, 0.3286, 0.9668], ["O", 0.9668, 0.4263, 0.9584], ["O", 0.8157, 0.988, 0.7991], ["O", 0.2214, 0.9064, 0.8613], ["O", 0.4168, 0.653, 0.9212], ["B", 0.4996, 0.1792, 0.8744], ["O", 0.8294, 0.1276, 0.662], ["O", 0.4573, 0.5905, 0.8612], ["O", 0.4174, 0.6301, 0.7297], ["O", 0.1912, 0.4396, 0.8592], ["O", 0.3344, 0.5388, 0.6846], ["O", 0.7127, 0.4411, 0.7599], ["B", 0.3521, 0.5152, 0.7125], ["Si", 0.0855, 0.9636, 0.7265], ["Si", 0.7069, 0.97, 0.6558], ["O", 0.2996, 0.3801, 0.7222], ["O", 0.8552, 0.5341, 0.8983], ["O", 0.3169, 0.7366, 0.7664], ["Si", 0.4693, 0.0119, 0.6621], ["O", 0.4275, 0.9414, 0.9648], ["O", 0.6831, 0.7424, 0.9309], ["Si", 0.6463, 0.9109, 0.7996], ["O", 0.8908, 0.963, 0.9072], ["O", 0.9929, 0.7404, 0.8372], ["O", 0.6904, 0.9554, 0.622], ["O", 0.3188, 0.2961, 0.8673], ["Si", 0.9834, 0.2357, 0.6738], ["O", 0.1707, 0.1206, 0.9025], ["O", 0.1088, 0.7405, 0.7882], ["O", 0.5841, 0.8104, 0.827], ["O", 0.084, 0.953, 0.7603], ["O", 0.0779, 0.1602, 0.7858], ["O", 0.526, 0.1396, 0.6843], ["O", 0.3559, 0.3406, 0.9159], ["Si", 0.8614, 0.2339, 0.7295], ["O", 0.5657, 0.5105, 0.7935], ["Si", 0.4634, 0.3489, 0.9386], ["O", 0.4092, 0.8087, 0.8658], ["Si", 0.0948, 0.9048, 0.8435], ["O", 0.6311, 0.2997, 0.8745], ["Si", 0.3913, 0.5654, 0.6527], ["O", 0.7218, 0.2636, 0.8218], ["O", 0.5567, 0.9323, 0.6688], ["O", 0.9429, 0.9087, 0.6278], ["Si", 0.0249, 0.063, 0.8872], ["Si", 0.887, 0.35, 0.8272], ["O", 0.4992, 0.5007, 0.9576], ["O", 0.5618, 0.647, 0.6533], ["O", 0.2244, 0.5927, 0.9506], ["O", 0.8689, 0.1698, 0.7593], ["B", 0.3999, 0.116, 0.7816], ["Si", 0.1549, 0.8161, 0.6811], ["O", 0.7468, 0.8624, 0.6705], ["Si", 0.4278, 0.6844, 0.7619], ["Si", 0.2771, 0.8288, 0.7863], ["B", 0.8814, 0.6675, 0.9002], ["O", 0.0331, 0.8209, 0.6627], ["O", 0.4018, 0.2267, 0.9619], ["O", 0.9942, 0.7684, 0.9159], ["O", 0.9201, 0.8751, 0.7174], ["Si", 0.8007, 0.2892, 0.9504], ["O", 0.3188, 0.1768, 0.7783], ["Si", 0.9729, 0.6569, 0.8081], ["Si", 0.5295, 0.6539, 0.9433], ["O", 0.1171, 0.6539, 0.6806]]}, "definitions": "The barrier for holes is the channel's valence edge less the insulator's, and that for electrons is the insulator's conduction edge less the channel's. By our own rule, the glass's valence edge passes over one filled level for every 20 anions, which in oxides usually puts it 0.2 to 0.7 eV under the highest, and with nitrogen can put it further. Its conduction edge passes over up to as many empty levels that are spread over fewer than ten atoms.", "run_times": ["r²SCAN and HSE06 on the channel's crystal (4 atoms): 11 s on 16 vCPUs (Intel Xeon).", "melt, quench and vibrations of the glass with PET-MAD, 6 runs (114 atoms): 1,410 to 1,624 s each on 4 vCPUs (Intel Xeon).", "r²SCAN relaxation of the glass in the DFT code, 6 runs (114 atoms): 111 to 487 s each on 16 vCPUs (AMD EPYC, Intel Xeon).", "levels of the glass in the DFT code, once with HSE06 and twice with dielectric-dependent PBE0, 6 runs (114 atoms): 190 to 343 s each on 16 vCPUs (AMD EPYC).", "melt and quench of the insulator on the channel with PET-MAD, 10 runs (308 atoms): 949 to 1,938 s each on 16 vCPUs (AMD EPYC, Intel Xeon).", "r²SCAN relaxation of the stack in the DFT code, 10 runs (398 atoms): 405 to 682 s each on 16 vCPUs (AMD EPYC, Intel Xeon)."]}